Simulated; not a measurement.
{"material": "amorphous Ta₉₃W₇ oxide", "family": "optical oxide films and glasses", "design": {"base": "Ta", "second": "W", "second_percent": 7, "third": null, "third_percent": 0, "fourth": null, "fourth_percent": 0}, "nominal_atomic_percent": {"O": 71.71, "Ta": 26.31, "W": 1.98}, "method": "One cell of this glass, which learned potentials quenched from the melt and DFT then relaxed. One cell's values scatter about the glass's. Springs kept the hot anions from pairing. So fast a quench leaves more disorder than a real glass has, and the composition may really crystallise or unmix. VASP then calculated the cells in r²SCAN+rVV10 at one k-point, without spin. A cell counts as relaxed if no force is over 0.15 eV/Å. A learned potential proposes how the ions follow a strain or a field, and directions in which it slides are pinned. That can leave one cell's modulus a fifth too high. The moduli are Voigt's averages, an upper bound. Neighbours are counted within 1.32 times the cation's usual distance to its three nearest anions, and their means are over the cations. The mean bond length averages each kind of bond's median. The formation energy is from the elements' crystals and molecules, whose runs had their own cutoff and k-meshes, with no correction. The electrons' responses are plain r²SCAN's. The spectrum is of independent electrons on a finer mesh, with the empty bands raised by HSE06's shift. Tauc's line is fitted where α is 30,000 to 200,000 per cm, and no gap is given where it ends well below the cells' lowest transitions. The index is at 633 nm, from ε∞ in a finite field, with that spectrum's dispersion.", "check_against_measurements": {"summary": "Against measurements on dense films and bulk glasses of oxides and oxynitrides, this method's mean error, and its root-mean-square error in a change, were: density 1% low and 5% (45 cases); Young's modulus 18% low and 21% (29 cases); index 1% high and 3% (34 cases); dielectric constant κ 3% low and 37% (76 cases); Tauc gap 13% low and 23% (31 cases, and 1 with no value). Over amorphous materials of all sorts, they were 1% high and 2% for 50 bond lengths, and 1% high and 13% for 53 coordination numbers. No formation energy or thermal conductivity was compared.", "properties": {"density": {"bar": "met", "least_change_taken_as_resolved": "12%"}, "Young's modulus": {"bar": "missed, with an error in a change of 21% (23% among films), against a bar of 11% and 64% for predicting no change", "least_change_taken_as_resolved": "26%"}, "refractive index": {"bar": "missed, with an error in a change of 4.1% among films, against a bar of 3.5% and 19% for predicting no change", "least_change_taken_as_resolved": "7%"}, "dielectric constant κ": {"bar": "missed, with an error in a change of 37% (45% among films), against a bar of 15% and 90% for predicting no change", "least_change_taken_as_resolved": "57%"}, "Tauc gap": {"bar": "missed, with an error in a change of 23%, against a bar of 9% and 39% for predicting no change", "least_change_taken_as_resolved": "26%"}, "mean bond length": {"bar": "missed, with an error in a change of 2.7% among films, against a bar of 2% and 22% for predicting no change", "least_change_taken_as_resolved": "4%"}, "mean coordination number": {"bar": "missed, with an error in a change of 13% (15% among films), against a bar of 10% and 69% for predicting no change", "least_change_taken_as_resolved": "17%"}}}, "atoms_in_the_cell": {"O": 71, "Ta": 26, "W": 2}, "density_g_per_cm3": 7.387, "youngs_modulus_gpa": 88.904, "mean_coordination": 5.571, "mean_bond_length_angstrom": 1.942, "formation_energy_ev_per_atom": -2.967, "static_dielectric_constant": 19.448, "refractive_index": 2.113, "tauc_gap_ev": 4.3, "bulk_modulus_gpa": 67.629, "shear_modulus_gpa": 34.704, "electronic_dielectric_constant": 4.269, "hse06_gap_between_levels_at_gamma_ev": 4.332, "failures": [], "structure_from_the_learned_potential": {"cubic_cell_side_angstrom": 11.205, "positions_angstrom": {"O": [[3.424, 6.162, 4.827], [4.813, 5.796, 0.482], [0.301, 2.495, 3.615], [2.399, 5.981, 10.475], [10.542, 9.3, 0.384], [5.764, 1.85, 8.67], [2.395, 3.86, 8.765], [5.287, 8.05, 4.729], [9.755, 10.382, 2.757], [0.097, 9.554, 4.633], [7.002, 5.828, 6.255], [10.553, 4.161, 5.811], [10.931, 2.02, 7.506], [4.284, 8.998, 0.817], [5.298, 7.161, 7.44], [10.474, 7.147, 2.072], [7.871, 10.756, 0.631], [4.604, 4.592, 6.577], [3.883, 10.464, 3.01], [2.511, 8.538, 3.798], [0.259, 7.561, 7.349], [9.228, 9.184, 6.333], [9.349, 1.666, 5.33], [1.859, 3.301, 5.401], [11.187, 5.007, 8.293], [8.645, 5.045, 4.108], [3.26, 1.913, 7.014], [9.798, 4.594, 1.774], [10.847, 0.386, 10.815], [6.636, 8.603, 10.658], [1.368, 10.501, 2.283], [4.797, 0.543, 0.823], [8.095, 7.53, 8.607], [10.418, 9.387, 8.997], [5.555, 3.299, 10.945], [2.472, 2.227, 1.544], [5.827, 5.341, 4.103], [9.221, 2.179, 9.971], [9.471, 6.318, 6.618], [8.727, 7.772, 3.808], [9.517, 1.722, 1.463], [2.466, 0.996, 3.669], [6.505, 5.952, 9.778], [4.213, 10.831, 7.96], [2.198, 11.008, 11.158], [8.223, 4.212, 10.952], [6.004, 0.592, 6.131], [6.293, 9.323, 2.337], [2.984, 10.182, 5.709], [5.969, 11.118, 10.039], [1.04, 0.621, 5.697], [0.671, 6.487, 4.641], [1.419, 10.84, 8.442], [2.049, 5.507, 6.836], [6.586, 1.57, 3.475], [1.575, 8.536, 10.556], [7.964, 10.612, 4.595], [3.392, 1.77, 9.978], [4.044, 7.061, 2.384], [8.063, 0.58, 7.716], [6.452, 9.362, 8.142], [2.012, 4.779, 2.831], [1.838, 7.171, 1.519], [0.254, 3.561, 10.908], [8.439, 3.588, 7.543], [4.486, 7.66, 9.827], [4.14, 3.138, 3.741], [7.544, 6.259, 1.424], [6.559, 3.882, 1.964], [7.137, 3.216, 5.26], [10.967, 6.28, 10.57]], "Ta": [[6.099, 11.179, 7.977], [2.196, 6.593, 3.513], [0.747, 10.23, 10.103], [2.624, 0.163, 7.101], [3.573, 7.156, 0.272], [9.691, 8.179, 7.795], [2.985, 3.819, 6.949], [6.544, 4.955, 0.274], [6.036, 9.957, 0.511], [4.632, 8.73, 3.075], [0.269, 5.88, 6.459], [7.426, 1.154, 5.055], [11.15, 2.263, 5.464], [2.201, 2.94, 3.332], [8.958, 6.139, 2.619], [5.957, 3.507, 3.654], [9.631, 11.03, 1.034], [5.203, 6.315, 5.626], [1.761, 10.374, 4.189], [9.718, 3.275, 0.422], [1.067, 4.826, 9.758], [2.871, 0.358, 1.625], [9.398, 9.389, 4.386], [9.198, 2.013, 8.168], [0.256, 7.608, 0.511], [8.462, 4.771, 6.004]], "W": [[6.179, 7.594, 8.97], [5.037, 1.68, 10.354]]}}, "structure_relaxed_by_dft": {"cubic_cell_side_angstrom": 11.175, "positions_angstrom": {"O": [[3.422, 6.158, 4.806], [4.83, 5.773, 0.498], [0.317, 2.528, 3.583], [2.362, 5.916, 10.566], [10.536, 9.247, 0.397], [5.716, 1.825, 8.61], [2.463, 3.883, 8.763], [5.278, 8.065, 4.735], [9.687, 10.316, 2.755], [0.098, 9.516, 4.614], [7.032, 5.908, 6.219], [10.518, 4.191, 5.783], [10.921, 2.064, 7.487], [4.268, 8.987, 0.838], [5.247, 7.118, 7.444], [10.511, 7.048, 2.061], [7.859, 10.688, 0.577], [4.65, 4.574, 6.547], [3.853, 10.475, 2.994], [2.531, 8.539, 3.785], [0.286, 7.559, 7.366], [9.204, 9.158, 6.343], [9.337, 1.713, 5.328], [1.858, 3.325, 5.388], [0.035, 4.946, 8.245], [8.624, 4.983, 4.084], [3.232, 1.922, 6.992], [9.77, 4.522, 1.733], [10.854, 0.394, 10.831], [6.603, 8.549, 10.636], [1.314, 10.528, 2.28], [4.791, 0.543, 0.811], [8.065, 7.485, 8.615], [10.362, 9.374, 8.999], [5.548, 3.271, 10.908], [2.508, 2.257, 1.525], [5.85, 5.346, 4.102], [9.136, 2.064, 9.909], [9.47, 6.316, 6.631], [8.728, 7.71, 3.79], [9.417, 1.689, 1.472], [2.465, 1.031, 3.665], [6.454, 5.898, 9.738], [4.126, 10.776, 7.986], [2.226, 10.94, 11.129], [8.217, 4.18, 10.859], [5.827, 0.482, 6.042], [6.278, 9.35, 2.348], [2.982, 10.173, 5.692], [5.933, 11.074, 9.991], [1.019, 0.627, 5.663], [0.669, 6.478, 4.634], [1.361, 10.833, 8.414], [2.098, 5.538, 6.834], [6.584, 1.586, 3.555], [1.581, 8.478, 10.478], [7.97, 10.605, 4.634], [3.351, 1.745, 9.938], [4.057, 7.035, 2.392], [7.926, 0.718, 7.42], [6.422, 9.326, 8.098], [2.008, 4.796, 2.776], [1.853, 7.24, 1.539], [0.248, 3.456, 10.836], [8.471, 3.663, 7.602], [4.453, 7.617, 9.818], [4.141, 3.173, 3.762], [7.569, 6.234, 1.375], [6.564, 3.863, 1.969], [7.111, 3.226, 5.351], [10.914, 6.213, 10.507]], "Ta": [[5.988, 11.121, 7.898], [2.189, 6.592, 3.495], [0.757, 10.199, 10.087], [2.565, 0.186, 7.068], [3.578, 7.129, 0.301], [9.662, 8.142, 7.799], [3.011, 3.845, 6.933], [6.545, 4.913, 0.28], [6.016, 9.94, 0.507], [4.616, 8.727, 3.077], [0.296, 5.886, 6.464], [7.385, 1.127, 5.17], [11.129, 2.309, 5.438], [2.219, 2.97, 3.319], [8.967, 6.08, 2.596], [5.974, 3.496, 3.682], [9.604, 10.982, 1.04], [5.206, 6.324, 5.621], [1.759, 10.369, 4.17], [9.673, 3.206, 0.381], [1.071, 4.772, 9.754], [2.866, 0.38, 1.623], [9.372, 9.336, 4.394], [9.162, 2.019, 8.092], [0.274, 7.554, 0.471], [8.442, 4.767, 5.996]], "W": [[6.162, 7.555, 8.971], [5.005, 1.66, 10.309]]}}, "run_times": ["melt and quench on the learned potential PET-MAD-S 1.6 (with VASP's single points, to correct its pressure), 6 runs (99 atoms): 5,469 to 10,273 s each on 4 vCPUs (AMD EPYC).", "r²SCAN+rVV10 relaxation in VASP, 6 runs (99 atoms): 626 to 1,846 s each on 16 vCPUs (AMD EPYC).", "r²SCAN response to a field in VASP, 4 runs (99 atoms): 2,292 to 5,263 s each on 16 vCPUs (AMD EPYC).", "r²SCAN+rVV10 force constants in VASP, 4 runs (99 atoms): 601 to 1,200 s each on 16 vCPUs (AMD EPYC, Intel Xeon).", "r²SCAN+rVV10 elastic constants in VASP, 6 runs (99 atoms): 913 to 1,977 s each on 16 vCPUs (AMD EPYC, Intel Xeon).", "HSE06 levels in VASP, 4 runs (99 atoms): 262 to 434 s each on 16 vCPUs (AMD EPYC, Intel Xeon).", "r²SCAN optical spectrum in VASP, 4 runs (99 atoms): 695 to 904 s each on 16 vCPUs (AMD EPYC).", "r²SCAN response to a field in VASP (again, by damped steps, as the Born charges had missed their sum rule) (99 atoms): 6,047 s on 16 vCPUs (AMD EPYC)."]}